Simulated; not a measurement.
{"formula": "Ag5Zn8", "space_group": "I-43m", "property": "electric field gradients and quadrupole couplings", "method": {"name": "r²SCAN", "program": "dft", "known_error": "In our tests on 74 crystals, 83 quadrupole couplings of various elements lay typically 10% from the measured ones, and within 25% four times in five, though small ones can be far off."}, "notes": ["The gradients are for atoms at rest. Vzz is the tensor's principal value of largest size. A coupling is the size of eQVzz/h, for the isotope's tabulated quadrupole moment Q (Stone, IAEA, INDC(NDS)-0833, 2021). A site's number counts its element's sites in the structure's order."], "caution": "Some of these results are doubtful; see the notes after them.", "values": {"sites": {"Ag1": {"Vzz_1e21_V_per_m2": 4.29, "asymmetry": 0.0}, "Ag2": {"Vzz_1e21_V_per_m2": 4.5, "asymmetry": 0.37}, "Zn1": {"Vzz_1e21_V_per_m2": 3.34, "asymmetry": 0.0, "Vzz_axis": "along ⟨111⟩", "isotope": "67Zn", "quadrupole_coupling_size_MHz": 9.84, "highest_NQR_line_MHz": 2.95}, "Zn2": {"Vzz_1e21_V_per_m2": -3.82, "asymmetry": 0.26, "Vzz_axis": "towards a neighbouring Ag", "isotope": "67Zn", "quadrupole_coupling_size_MHz": 11.3, "highest_NQR_line_MHz": 3.33}}}, "structure": {"cell": {"a": 9.29}, "sites": [["Ag", "8c", 0.1796, 0.1796, 0.1796], ["Ag", "12e", 0.3537, 0, 0], ["Zn", "8c", 0.391, 0.391, 0.391], ["Zn", "24g", 0.1856, 0.1856, 0.4703]], "relaxed_in": "r²SCAN", "starting_structure": "a measured one from the Crystallography Open Database"}, "ground_state": {"method": "r²SCAN", "program": "dft", "energy_above_hull_meV_per_atom": 16, "magnetic_order": "none"}, "notes_on_the_results": {"notes": ["At Ag1 and Ag2, a coarser mesh of k-points may change the gradient by up to a quarter, or by 0.04 × 10²¹ V/m² where it is small."]}, "run_times": {"this_property": ["r²SCAN single point with electric field gradients (26 atoms, 7×7×7 k-mesh): 22 s on 16 vCPUs (AMD EPYC).", "r²SCAN single point with electric field gradients (26 atoms, 5×5×5 k-mesh): 29 s on 4 vCPUs (AMD EPYC).", "Together these used 7.8 vCPU-minutes."]}}